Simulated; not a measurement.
{"formula": "SrRuRh2Ga4", "space_group": "R-3m", "property": "plasma frequency and Fermi velocity", "method": {"name": "r²SCAN", "program": "The DFT code and BoltzTraP2 26.3.1", "known_error": "In our tests on 28 metals, its plasma frequencies missed the measured ones by 13% in the median and were mostly too high, most of all in the magnets Fe and FeSn, at 1.7 and 2.6 times the measured."}, "notes": ["BoltzTraP2 interpolated the bands from 169 irreducible k-points. The sums over the Fermi surface are at 300 K, without spin–orbit coupling. The plasma frequency is Drude's, unscreened. All electrons are taken to have one mean free path λ, which isn't calculated. Correlations that make electrons heavier are left out."], "values": {"plasma_frequency_eV": 3.57, "rms_fermi_velocity_1e5_m_per_s": 5.94, "resistivity_times_mean_free_path_1e-16_ohm_m2": 25.6, "lowest_plasma_frequency_eV": 1.05, "highest_plasma_frequency_eV": 4.31, "resistivity_times_mean_free_path_along_best_axis_1e-16_ohm_m2": 18.0, "resistivity_times_mean_free_path_along_worst_axis_1e-16_ohm_m2": 168}, "structure": {"cell": {"a": 4.197, "c": 27.903}, "sites": [["Sr", "3a", 0, 0, 0], ["Ru", "3b", 0, 0, 0.5], ["Rh", "6c", 0, 0, 0.2323], ["Ga", "6c", 0, 0, 0.135], ["Ga", "6c", 0, 0, 0.4099]], "relaxed_in": "r²SCAN", "starting_structure": "a calculated one from the Alexandria database"}, "ground_state": {"method": "r²SCAN", "program": "dft", "energy_above_hull_meV_per_atom": 51, "magnetic_order": "none"}, "notes_on_the_results": {"notes": ["The plasma frequency is 4.31 eV in the ab plane and 1.05 along c, with a root mean square of 3.57. On their own k-mesh, these sums have 0.25 states per eV and atom at the Fermi level.", "The resistivity times λ is 18.0 × 10⁻¹⁶ Ω m² in the ab plane and 168 along c, with a harmonic mean of 25.6."]}, "run_times": {"this_property": ["r²SCAN single point with band energies (8 atoms, 392 k-points, bands at 66 k-points): 16 s on 4 vCPUs (AMD EPYC).", "r²SCAN single point with band energies, 2 runs (8 atoms, 392 k-points): 8 s (bands at 169 k-points) and 15 s (bands at 320 k-points) on 16 vCPUs (AMD EPYC).", "BoltzTraP2, band interpolation and Boltzmann transport, 2 runs (8 atoms, 5 bands): 4 s (66 irreducible k-points) and 5 s (169 irreducible k-points) on 4 vCPUs (AMD EPYC).", "Together these used 7.8 vCPU-minutes."]}}